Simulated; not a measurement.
{"formula": "Pt8Cu2Ga", "space_group": "C2/m", "property": "electric field gradients and quadrupole couplings", "method": {"name": "r²SCAN", "program": "dft", "known_error": "These runs use's own PAW data, which differ from the ground state's."}, "notes": ["The gradients are for atoms at rest. Vzz is the tensor's principal value of largest size. A coupling is the size of eQVzz/h, for the isotope's tabulated quadrupole moment Q (Stone, IAEA, INDC(NDS)-0833, 2021). A site's number counts its element's sites in the structure's order.", "Spin–orbit coupling is left out, which can move the gradients at and beside Pt. In our tests it moved some heavy elements' by next to nothing, and Bi's in Bi₂Se₃ by over half."], "caution": "Some of these results are doubtful; see the notes after them.", "values": {"sites": {"Pt1": {"Vzz_1e21_V_per_m2": 2.33, "asymmetry": 0.48, "Vzz_axis": "along a (towards a neighbouring Cu)"}, "Pt2": {"Vzz_1e21_V_per_m2": 4.21, "asymmetry": 0.41, "Vzz_axis": "at 37° to its shortest bond (to Ga)"}, "Pt3": {"Vzz_1e21_V_per_m2": -6.55, "asymmetry": 0.5, "Vzz_axis": "at 32° to its shortest bond (to Cu)"}, "Pt4": {"Vzz_1e21_V_per_m2": -6.25, "asymmetry": 0.01, "Vzz_axis": "at 32° to its shortest bond (to Cu)"}, "Cu": {"Vzz_1e21_V_per_m2": 1.13, "asymmetry": 0.89, "isotope": "63Cu", "quadrupole_coupling_size_MHz": 6.0, "highest_NQR_line_MHz": 3.38}, "Ga": {"Vzz_1e21_V_per_m2": 2.34, "asymmetry": 0.26, "isotope": "69Ga", "quadrupole_coupling_size_MHz": 9.68, "highest_NQR_line_MHz": 4.9}}}, "structure": {"cell": {"a": 13.861, "b": 3.93, "c": 6.104, "beta": 105.4}, "sites": [["Pt", "4i", 0.0949, 0, 0.4479], ["Pt", "4i", 0.1804, 0, 0.9161], ["Pt", "4i", 0.3603, 0, 0.8088], ["Pt", "4i", 0.4523, 0, 0.2731], ["Cu", "4i", 0.2735, 0, 0.3645], ["Ga", "2a", 0, 0, 0]], "relaxed_in": "r²SCAN", "starting_structure": "a calculated one from the Alexandria database"}, "ground_state": {"method": "r²SCAN", "program": "dft", "energy_above_hull_meV_per_atom": 53, "magnetic_order": "none"}, "notes_on_the_results": {"notes": ["By Löwdin's projections in the DFT code, Pt2's d orbitals hold 9.00 electrons, and dxy + dx²−y² − (dxz + dyz)/2 − dz² is −0.05, with z along the axis of Vzz; Pt3's d orbitals hold 9.01 electrons, and dxy + dx²−y² − (dxz + dyz)/2 − dz² is +0.04, with z along the axis of Vzz; Pt4's d orbitals hold 9.01 electrons, and dxy + dx²−y² − (dxz + dyz)/2 − dz² is 0.00, with z along the axis of Vzz. These counts move charge from anions to cations, so they compare only between sites with like neighbours, and to about 0.03 electron. A positive imbalance makes Vzz more positive, but uneven p orbitals, which aren't counted, often outweigh it.", "The gradient at Pt1, Pt2, Pt3 and Pt4 is what is left of large parts that cancel.", "At Cu and Ga, a coarser mesh of k-points may change the gradient by up to a quarter, or by 0.04 × 10²¹ V/m² where it is small.", "We haven't compared a gradient at Pt1, Pt2, Pt3 and Pt4 with measurement, so the known error doesn't cover it.", "Where the asymmetry is near 1, Vzz's sign and axis say little."]}, "run_times": {"this_property": ["r²SCAN single point with electric field gradients (11 atoms, 1,280 k-points): 53 s on 16 vCPUs (Intel Xeon).", "r²SCAN single point with electric field gradients on a coarser k-mesh as a check (11 atoms, 600 k-points): 60 s on 4 vCPUs (Intel Xeon).", "r²SCAN single point (11 atoms, 600 k-points): 21 s on 16 vCPUs (AMD EPYC).", "Together these used 24 vCPU-minutes."]}}